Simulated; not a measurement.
{"property": "hyperfine couplings of a paramagnetic defect, as ESR and ENDOR would see them", "host": "β-Ga₂O₃", "formula": "Ga2O3", "defect": "Mg on a site of Ga next to S on a site of O", "symbol": "Mg_Ga–S_O", "charge": 0, "spin_S": "1/2", "lies_on": "site 1 of O's 3 kinds (3 Ga at a mean 1.91 Å in the crystal) and site 2 of Ga's 2 kinds (6 O at a mean 2.00 Å in the crystal)", "method": "Every coupling is calculated by DFT, and not measured, in the plane-wave PAW program VASP 6.6.1 (a patched build), with the tensors as in Szász, Hornos, Marsman and Gali (Phys. Rev. B 88, 075202). Each is under its method's name: the screened hybrid HSE06; DD-PBE0, an unscreened hybrid with a share of 1/ε∞ = 0.265 of exact exchange (with ε∞ from r²SCAN in our DFT code); the meta-GGA r²SCAN; or the GGA PBEsol. With less exact exchange a trapped carrier tends to spread further. The cell has 170 sites, on r²SCAN's lattice from our DFT code, with the Γ point alone, a cutoff of 405 eV and the PAW files Ga_d_GW, Mg_pv, O and S_GW. The starting structure and the spin came from an earlier search over sites, shapes and spins, in r²SCAN and HSE06 in our DFT code. HSE06 relaxed it at that spin, aiming at forces under 0.05 eV/Å. Each method was then made self-consistent at that one structure and spin, from HSE06's orbitals. The contact term includes VASP's perturbative term for the core's polarisation at O, which VASP finds with a GGA's potential in every method. It leaves out the frozen core's polarisation at Ga, Mg and S. The calculation is scalar-relativistic, with no spin–orbit coupling, and so has no g shift and no orbital term. It has no vibrations either. Nuclear spins, moments and abundances are from EasySpin's table, after Stone (IAEA INDC(NDS)-0658 and 0650).", "lab_check": "For nuclei other than transition-metal guests' own, the method passed its check against 73 measured couplings of 45 centres: HSE06's median error in a coupling's size was 7%, with 65 within 30%. DD-PBE0's was 7%, r²SCAN's 10% and PBEsol's 19%. HSE06's median error in 16 measured quadrupole couplings' sizes was 8%, and 58 of 71 centres had the point group of their source's model. Signs weren't checked, and many of the measured values were read from abstracts or from others' tables. Another 8 measured centres have no finished calculation.", "known_error": "In tests in HSE06 on a few centres, the largest coupling of the atom with the most spin changed by up to 7% in a cell twice as large (5 centres, in SiC, AlN, Si₃N₄ and HfO₂), by up to 3% with a higher cutoff and finer grids (9 centres), and by under 1% when relaxed further (10). In the first two of those tests, weaker couplings changed by up to 11% and 6%. All of those were at the Γ point. For five more centres in smaller cells of InGaZnO₄, In₂O₃ and ZnO, three of them at a mean-value point, the higher cutoff and finer grids changed none by over 4%. In narrower gaps the spin reaches further, and the errors are larger: for Se⁺ in Si, in PBEsol, 512 sites on a mesh changed the nearest Si's coupling by about 20%, and a weaker one by over a factor of two. Each PAW file was tested on a few small radicals or free ions, against all-electron X2C in PySCF in the same functional, with the coupling's operator by our own code. Each isotope below has VASP's error in a for the worst test with s-like spin, and for the worst with pure p or d spin, whose a comes from polarisation alone, where there was such a test. Those errors are percentages of the all-electron HSE06 value, and a positive one lies on the side away from zero. With p or d spin, much of r²SCAN's and PBEsol's difference from HSE06 in a is this error in the core's treatment, so b and the atoms' spins compare the functionals more fairly. The field gradients weren't tested in that way. Quadrupole couplings of B, Zn, Ga, Ge and In may be somewhat off. Searching 61 defects again, with three times the random moves, found a lower state at 7 of their 183 stable charges (4%).", "definitions": "Couplings are for H = S·A·I, with the state's whole spin S, and include the sign of the isotope's magnetic moment. The isotropic part a is the contact term. The axial part b is half of the dipolar principal value of largest size, so an axial tensor has a + 2b along its axis and a − b across it. At g = 2, 28.0 MHz splits a line by 1 mT. Vzz is the electric field gradient's principal value of largest size, and η is |Vxx − Vyy|/|Vzz|. In the methods other than HSE06, b and Vzz are from the principal values whose axes lie nearest to HSE06's. An atom's spin is the net spin, in electrons, of all the space that is nearer to it than to any other atom, so a vacancy's is shared among its neighbours. The parts by angular momentum are those within its PAW sphere, which misses much of a diffuse orbital and can take in some of a neighbour's. Places are in Å from the defect's middle. They and the axes are in the Cartesian frame of the primitive cell below. A small v is a vacancy.", "notes": ["In the search this charge was never the lowest, at any Fermi level in the gap, so it would be seen only out of equilibrium, as after light or irradiation."], "structure_in_HSE06": {"in_words": "One Mg lies on a 6-fold site of Ga, with 5 O at 1.97 to 2.14 Å and 1 S at 2.55 Å. One S lies 0.57 Å from a 3-fold site of O, with 2 Ga at 2.21 to 2.33 Å, 3 O at 2.49 to 2.83 Å and 1 Mg at 2.55 Å. Those two atoms are 2.55 Å apart.", "atoms_as_element_x_y_z_spin": ["Mg -0.45 0.90 0.78 0.04", "S 0.45 -0.90 -0.78 0.60", "O -2.33 0.74 0.21 0.02", "O -0.57 2.41 2.08 0.00", "O -0.02 2.35 -0.57 0.01", "O 1.54 0.79 1.38 0.00", "O -0.56 -0.83 2.02 0.02", "Ga -0.64 -0.77 -2.70 0.00", "Ga -0.46 -2.41 0.75 0.00", "O 2.33 -2.21 -1.74 0.26"]}, "spin_on_all_atoms_by_element": {"HSE06": {"Ga": 0.0, "Mg": 0.04, "O": 0.36, "S": 0.6}, "DD-PBE0": {"Ga": 0.0, "Mg": 0.04, "O": 0.36, "S": 0.61}, "r²SCAN": {"Ga": -0.01, "Mg": 0.03, "O": 0.4, "S": 0.57}, "PBEsol": {"Ga": 0.01, "Mg": 0.03, "O": 0.43, "S": 0.53}}, "isotopes": {"³³S": {"I": "3/2", "γ/2π_MHz/T": 3.272, "Q_barn": -0.0678, "natural_abundance_percent": 0.76, "tests_on_radicals": {"with s-like spin": {"all_electron_a_in_HSE06_MHz": 230, "VASP's_error_percent": {"HSE06": 1, "r²SCAN": -3, "PBEsol": 3}}, "with pure p spin": {"all_electron_a_in_HSE06_MHz": 34.3, "VASP's_error_percent": {"HSE06": -1, "r²SCAN": -18, "PBEsol": 18}}, "VASP's_error_in_b_in_HSE06_percent": 0}}, "²⁵Mg": {"I": "5/2", "γ/2π_MHz/T": -2.608, "Q_barn": 0.199, "natural_abundance_percent": 10.0, "tests_on_radicals": {"with s-like spin": {"all_electron_a_in_HSE06_MHz": -177, "VASP's_error_percent": {"HSE06": 0, "r²SCAN": -6, "PBEsol": 0}}, "VASP's_error_in_b_in_HSE06_percent": 1}}, "¹⁷O": {"I": "5/2", "γ/2π_MHz/T": -5.774, "Q_barn": -0.0256, "natural_abundance_percent": 0.038, "tests_on_radicals": {"with s-like spin": {"all_electron_a_in_HSE06_MHz": -275, "VASP's_error_percent": {"HSE06": 3, "r²SCAN": 15, "PBEsol": 6}}, "with pure p spin": {"all_electron_a_in_HSE06_MHz": -58.8, "VASP's_error_percent": {"HSE06": 5, "r²SCAN": 69, "PBEsol": 19}}, "VASP's_error_in_b_in_HSE06_percent": 2}}, "⁶⁹Ga": {"I": "3/2", "γ/2π_MHz/T": 10.248, "Q_barn": 0.171, "natural_abundance_percent": 60.108, "tests_on_radicals": {"with s-like spin": {"all_electron_a_in_HSE06_MHz": 1783, "VASP's_error_percent": {"HSE06": -1, "r²SCAN": -3, "PBEsol": 0}}, "with pure p spin": {"all_electron_a_in_HSE06_MHz": -310, "VASP's_error_percent": {"HSE06": 22, "r²SCAN": 31, "PBEsol": 5}}, "VASP's_error_in_b_in_HSE06_percent": -2}}}, "about_the_shells": "No symmetry was imposed on the runs. The approximate point group has those of the crystal's operations that keep the nearby atoms within 0.07 Å (0.2 Å in a flexible network, if its bonds match), and the main spins and their couplings within 15%, in HSE06 or on a mesh if one was run. Spins and tensors are averaged over it, since the supercell and its k-point often have less symmetry than the defect. Where they split like nuclei by more than that, the group found is too low. A shell is the nuclei of one element that lie about as far from the defect's middle and whose principal values match within about 5% of the largest, by symmetry or by chance. Its values are their mean, and its place, neighbours and axis are those of one of them. Only the defect's own atoms, those with the most spin and the most strongly coupled are given, and none that lies nearly as close to the defect's image in the next cell. The values are for one frozen structure, whose spin can be gathered on fewer atoms than ESR finds. A real centre that hops or tunnels between like distortions shows their average, and one on another of the host's sites may differ.", "approximate_point_group": "C1", "shells": [{"nucleus": "³³S", "count": 1, "role": "the defect's own and the one with the most spin in HSE06", "place_Å": "0.45 -0.90 -0.78", "neighbours": "2 Ga at 2.21 to 2.33 Å, 1 O at 2.49 Å and 1 Mg at 2.55 Å", "spin_on_each_atom": {"HSE06": 0.602, "DD-PBE0": 0.608, "r²SCAN": 0.573, "PBEsol": 0.525}, "spin_in_its_sphere_in_HSE06": {"s": 0.02, "p": 0.391, "d": 0.002}, "isotropic_a_MHz": {"HSE06": 58.9, "DD-PBE0": 58.2, "r²SCAN": 80.7, "PBEsol": 53.6}, "axial_b_MHz": {"HSE06": 62.7, "DD-PBE0": 63.3, "r²SCAN": 58.9, "PBEsol": 54.7}, "principal_values_in_HSE06_MHz": [184, -4.36, -3.22], "axis_of_b_in_HSE06": "0.74 -0.58 -0.35", "quadrupole_coupling_eQVzz/h_MHz": {"HSE06": -31.0, "DD-PBE0": -31.4, "r²SCAN": -27.9, "PBEsol": -25.3}, "η_in_HSE06": 0.47}, {"nucleus": "²⁵Mg", "count": 1, "role": "the defect's own", "place_Å": "-0.45 0.90 0.78", "from_the_nearest_atom_with_the_most_spin_Å": 2.55, "neighbours": "5 O at 1.97 to 2.14 Å and 1 S at 2.55 Å", "spin_on_each_atom": {"HSE06": 0.036, "DD-PBE0": 0.036, "r²SCAN": 0.034, "PBEsol": 0.032}, "spin_in_its_sphere_in_HSE06": {"s": 0.001, "p": 0.003, "d": 0.002}, "isotropic_a_MHz": {"HSE06": -1.73, "DD-PBE0": -1.77, "r²SCAN": -1.32, "PBEsol": -1.53}, "axial_b_MHz": {"HSE06": -0.92, "DD-PBE0": -0.92, "r²SCAN": -0.9, "PBEsol": -0.77}, "principal_values_in_HSE06_MHz": [-3.57, -0.82, -0.81], "axis_of_b_in_HSE06": "-0.23 0.73 0.65", "quadrupole_coupling_eQVzz/h_MHz": {"HSE06": 7.19, "DD-PBE0": 7.22, "r²SCAN": 6.69, "PBEsol": 6.1}, "η_in_HSE06": 0.7}, {"nucleus": "¹⁷O", "count": 1, "place_Å": "2.33 -2.21 -1.74", "from_the_nearest_atom_with_the_most_spin_Å": 2.49, "neighbours": "3 Ga at 1.88 to 2.04 Å", "spin_on_each_atom": {"HSE06": 0.261, "DD-PBE0": 0.259, "r²SCAN": 0.267, "PBEsol": 0.263}, "spin_in_its_sphere_in_HSE06": {"s": 0.012, "p": 0.225}, "isotropic_a_MHz": {"HSE06": -90.1, "DD-PBE0": -91.1, "r²SCAN": -96.6, "PBEsol": -69.0}, "core's_part_of_a_in_HSE06_MHz": 36.6, "axial_b_MHz": {"HSE06": -43.2, "DD-PBE0": -43.0, "r²SCAN": -43.8, "PBEsol": -41.2}, "principal_values_in_HSE06_MHz": [-176, -47.4, -46.3], "axis_of_b_in_HSE06": "0.86 -0.38 -0.34", "quadrupole_coupling_eQVzz/h_MHz": {"HSE06": 3.75, "DD-PBE0": 3.74, "r²SCAN": 3.55, "PBEsol": 3.46}, "η_in_HSE06": 0.6}, {"nucleus": "⁶⁹Ga", "count": 1, "place_Å": "-0.64 -0.77 -2.70", "from_the_nearest_atom_with_the_most_spin_Å": 2.21, "neighbours": "3 O at 1.81 to 1.83 Å and 1 S at 2.21 Å", "spin_on_each_atom": {"HSE06": 0.002, "DD-PBE0": 0.002, "r²SCAN": -0.001, "PBEsol": 0.003}, "spin_in_its_sphere_in_HSE06": {"s": -0.003, "p": -0.005, "d": 0.003}, "isotropic_a_MHz": {"HSE06": -48.5, "DD-PBE0": -48.7, "r²SCAN": -53.6, "PBEsol": -40.7}, "axial_b_MHz": {"HSE06": -1.75, "DD-PBE0": -1.77, "r²SCAN": -2.22, "PBEsol": -1.38}, "principal_values_in_HSE06_MHz": [-51.9, -48.0, -45.4], "axis_of_b_in_HSE06": "0.53 0.23 0.82", "quadrupole_coupling_eQVzz/h_MHz": {"HSE06": 24.3, "DD-PBE0": 24.4, "r²SCAN": 22.3, "PBEsol": 21.7}, "η_in_HSE06": 0.53}, {"nucleus": "⁶⁹Ga", "count": 1, "place_Å": "-0.46 -2.41 0.75", "from_the_nearest_atom_with_the_most_spin_Å": 2.33, "neighbours": "5 O at 1.93 to 2.08 Å and 1 S at 2.33 Å", "spin_on_each_atom": {"HSE06": -0.002, "DD-PBE0": -0.002, "r²SCAN": -0.004, "PBEsol": -0.001}, "spin_in_its_sphere_in_HSE06": {"s": -0.002, "p": -0.004}, "isotropic_a_MHz": {"HSE06": -41.3, "DD-PBE0": -41.4, "r²SCAN": -45.7, "PBEsol": -35.4}, "axial_b_MHz": {"HSE06": -0.77, "DD-PBE0": -0.8, "r²SCAN": -1.13, "PBEsol": -0.43}, "principal_values_in_HSE06_MHz": [-42.8, -40.9, -40.1], "axis_of_b_in_HSE06": "-0.39 -0.59 0.71", "quadrupole_coupling_eQVzz/h_MHz": {"HSE06": -5.61, "DD-PBE0": -5.62, "r²SCAN": -6.14, "PBEsol": -6.03}, "η_in_HSE06": 0.69}, {"nucleus": "⁶⁹Ga", "count": 1, "place_Å": "2.85 -2.27 0.06", "from_the_nearest_atom_with_the_most_spin_Å": 2.89, "neighbours": "4 O at 1.82 to 1.88 Å", "spin_on_each_atom": {"HSE06": -0.004, "DD-PBE0": -0.004, "r²SCAN": -0.004, "PBEsol": -0.002}, "spin_in_its_sphere_in_HSE06": {"s": -0.002, "p": -0.004, "d": -0.001}, "isotropic_a_MHz": {"HSE06": -36.7, "DD-PBE0": -36.7, "r²SCAN": -38.6, "PBEsol": -32.6}, "axial_b_MHz": {"HSE06": -0.93, "DD-PBE0": -0.95, "r²SCAN": -1.05, "PBEsol": -0.7}, "principal_values_in_HSE06_MHz": [-38.5, -36.1, -35.3], "axis_of_b_in_HSE06": "0.55 -0.11 0.83", "quadrupole_coupling_eQVzz/h_MHz": {"HSE06": 17.2, "DD-PBE0": 17.2, "r²SCAN": 17.1, "PBEsol": 17.2}, "η_in_HSE06": 0.61}, {"nucleus": "⁶⁹Ga", "count": 1, "place_Å": "2.74 -0.71 -2.99", "from_the_nearest_atom_with_the_most_spin_Å": 3.19, "neighbours": "6 O at 1.92 to 2.07 Å", "spin_on_each_atom": {"HSE06": -0.003, "DD-PBE0": -0.003, "r²SCAN": -0.003, "PBEsol": -0.002}, "spin_in_its_sphere_in_HSE06": {"s": -0.001, "p": -0.002}, "isotropic_a_MHz": {"HSE06": -22.1, "DD-PBE0": -21.9, "r²SCAN": -23.8, "PBEsol": -21.9}, "axial_b_MHz": {"HSE06": -0.4, "DD-PBE0": -0.41, "r²SCAN": -0.51, "PBEsol": -0.3}, "principal_values_in_HSE06_MHz": [-22.9, -22.0, -21.4], "axis_of_b_in_HSE06": "0.20 0.80 -0.57", "quadrupole_coupling_eQVzz/h_MHz": {"HSE06": 9.97, "DD-PBE0": 10.0, "r²SCAN": 9.61, "PBEsol": 9.48}, "η_in_HSE06": 0.38}, {"nucleus": "¹⁷O", "count": 1, "place_Å": "-0.56 -0.83 2.02", "from_the_nearest_atom_with_the_most_spin_Å": 2.98, "neighbours": "3 Ga at 1.86 to 2.03 Å and 1 Mg at 2.14 Å", "spin_on_each_atom": {"HSE06": 0.018, "DD-PBE0": 0.018, "r²SCAN": 0.021, "PBEsol": 0.024}, "spin_in_its_sphere_in_HSE06": {"s": 0.001, "p": 0.015}, "isotropic_a_MHz": {"HSE06": -8.54, "DD-PBE0": -8.61, "r²SCAN": -8.99, "PBEsol": -7.28}, "core's_part_of_a_in_HSE06_MHz": 2.4, "axial_b_MHz": {"HSE06": -3.22, "DD-PBE0": -3.17, "r²SCAN": -3.73, "PBEsol": -3.99}, "principal_values_in_HSE06_MHz": [-15.0, -5.43, -5.22], "axis_of_b_in_HSE06": "0.00 -0.08 1.00", "quadrupole_coupling_eQVzz/h_MHz": {"HSE06": 3.15, "DD-PBE0": 3.14, "r²SCAN": 3.1, "PBEsol": 3.13}, "η_in_HSE06": 0.92}], "agreement_between_methods": {"about": "Each is against HSE06. The overlap is 1 − Σ|s − s′|/Σ(|s| + |s′|) over all atoms, and is 1 where their spins are the same. The counts and the mean are over the shells above that have a principal value of 5 MHz or more in HSE06, and the mean is of the changes' sizes, in the principal value whose axis lies nearest to that of HSE06's largest. DD-PBE0 has nearly HSE06's share of exact exchange in this host, so their agreement is little test.", "DD-PBE0": {"overlap_of_the_atoms'_spins": 0.99, "shells_with_the_same_sign_of_a": "7 of 7", "same_strongest_shell": true, "mean_change_in_the_largest_principal_value_percent": 0}, "r²SCAN": {"overlap_of_the_atoms'_spins": 0.96, "shells_with_the_same_sign_of_a": "7 of 7", "same_strongest_shell": true, "mean_change_in_the_largest_principal_value_percent": 9}, "PBEsol": {"overlap_of_the_atoms'_spins": 0.92, "shells_with_the_same_sign_of_a": "7 of 7", "same_strongest_shell": true, "mean_change_in_the_largest_principal_value_percent": 10}}, "host_crystal": {"space_group": "C2/m", "primitive_cell_Å": ["0.0000 3.0398 0.0000", "-1.3888 0.0000 5.6410", "6.1283 -1.5199 0.0022"], "supercell_matrix": [[-2, -2, -1], [-4, 1, 0], [1, -1, -2]], "nearest_image_Å": 12.6}, "run_times": ["a rough start in PBEsol or PBEsol+U, an HSE06 relaxation, and the couplings in HSE06 and then in the three other methods, in VASP (170 atoms): 6,819 s on 32 vCPUs (AMD EPYC)."]}